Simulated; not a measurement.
{"formula": "ZrGe", "space_group": "Fm-3m", "property": "relaxed structure and formation energy", "method": {"name": "r²SCAN", "program": "dft", "known_error": "On alloys and other crystals with few anions or none in our tests, it missed measured formation enthalpies by 0.05 eV per atom and volumes by 1.5% on average. Its competing phases and elements may have used one too. Put on one zero, their energies agreed within 0.13 meV per atom in nine of ten, but about one magnetic run in fifty ended in another state."}, "notes": ["A learned potential took the relaxation's first steps, and DFT finished it. No distortion of lower symmetry was looked for, except any that an order of spins or orbitals brings, so the crystal may be unstable against one.", "The hull is built from a list of measured and predicted phases of these elements, in the same method. Most of those were relaxed by a learned potential and then loosely by DFT, which in a few left the potential's cell as it was.", "In our tests the cohesive energies of 22 transition metals missed by 0.4 eV per atom on average, and a compound carries its elements' errors in proportion.", "The states at the Fermi level are averaged over about 0.1 eV.", "The formation energy is relative to ω-Zr (lower in r²SCAN than its usual form) and diamond Ge."], "structure": {"cell": {"a": 5.471}, "sites": [["Zr", "4a", 0, 0, 0], ["Ge", "4b", 0.5, 0.5, 0.5]], "relaxed_in": "r²SCAN", "before_relaxation": {"source": "a calculated one from the Alexandria database", "space_group": "Fm-3m", "cell": {"a": 5.484}, "sites": [["Zr", "4a", 0, 0, 0], ["Ge", "4b", 0.5, 0.5, 0.5]]}}, "values": {"formation_energy_eV_per_atom": -0.854, "energy_above_hull_meV_per_atom": 20, "cohesive_energy_eV_per_atom": 5.64, "band_gap_eV": 0.0, "states_at_fermi_level_per_eV_per_atom": 0.2, "unenhanced_sommerfeld_coefficient_mJ_per_K2_per_mol_of_atoms": 0.47, "density_g_per_cm3": 6.65, "volume_Å3_per_atom": 20.47, "magnetic_order": "none", "dimensions_of_bonding": 3, "is_polar": false, "nearest_neighbours_Å": {"Zr–Ge": 2.74}, "neighbours": {"Zr": "6 Ge at 2.74 Å [octahedron]", "Ge": "6 Zr at 2.74 Å [octahedron]"}, "shortest_distances_of_other_pairs_Å": {"Zr–Zr": 3.87, "Ge–Ge": 3.87}, "lowest_mixture_of_other_formulas": [{"formula": "Zr5Ge4", "space_group": "P4_12_12", "share_of_atoms": 0.75, "formation_energy_eV_per_atom": -0.921, "structure_is_from": "the Materials Project"}, {"formula": "ZrGe2", "space_group": "Cmcm", "share_of_atoms": 0.25, "formation_energy_eV_per_atom": -0.625, "structure_is_from": "the Materials Project"}], "energy_above_that_mixture_meV_per_atom": -7}, "measured": ["Measured on ZrGe (Pnma): band gap 0 eV (metallic, no gap)."], "notes_on_the_results": {"notes": ["The crystal lies 20 meV per atom above another structure of this formula, one from the Materials Project in space group Pnma. That structure has a formation energy of −0.875 eV per atom and 18.8 Å³ per atom, and is listed with 8 atoms in its primitive cell. On its own mesh of k-points, that structure's gap is zero in r²SCAN. The Materials Project or the COD lists a sample in that space group.", "No lower state came from starting with parallel spins.", "It has no gap, as the valence and conduction bands overlap, by at least 0.61 eV."]}, "run_times": {"relaxation_and_ground_state": ["The learned potential PET-MAD, first guess at the structure, which DFT may not use (2 atoms): 12 s on 4 vCPUs (Intel Xeon).", "r²SCAN single point, 4 runs (2 atoms): from 4 s (11×11×11 k-mesh, light settings) to 5 s (11×11×11 k-mesh, spin-polarised, light settings) on 4 vCPUs (AMD EPYC), summing to 19 s.", "r²SCAN relaxation, 2 runs (2 atoms): 5 s (13×13×13 k-mesh, 4 steps) and 8 s (17×17×17 k-mesh, 3 steps) on 4 vCPUs (AMD EPYC).", "r²SCAN single point with band energies, 4 runs (2 atoms, 10×10×10 k-mesh): from 4 s (bands at 6 k-points) to 7 s (bands at 177 k-points) on 4 vCPUs (AMD EPYC), summing to 22 s.", "Together these used 4.4 vCPU-minutes."]}}